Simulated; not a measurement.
{"formula": "K2PtRh2O6", "space_group": "C2/m", "property": "electric field gradients and quadrupole couplings", "method": {"name": "r²SCAN", "program": "dft", "known_error": "In our tests on 74 crystals, 83 quadrupole couplings of various elements lay typically 10% from the measured ones, and within 25% four times in five, though small ones can be far off."}, "notes": ["The gradients are for atoms at rest. Vzz is the tensor's principal value of largest size. A coupling is the size of eQVzz/h, for the isotope's tabulated quadrupole moment Q (Stone, IAEA, INDC(NDS)-0833, 2021). A site's number counts its element's sites in the structure's order.", "Spin–orbit coupling is left out, which can move the gradients at and beside Pt. In our tests it moved some heavy elements' by next to nothing, and Bi's in Bi₂Se₃ by over half.", "The remaining notes are on the crystal's structure and ground state.", "In our tests on compounds of Rh, Ir, Pd, Pt or Au with oxygen or a halogen, the gap in r²SCAN was typically 30 to 50% narrower than HSE06's, which may itself be too wide."], "caution": "Some of these results are doubtful; see the notes after them.", "structure": {"cell": {"a": 5.419, "b": 9.387, "c": 6.206, "beta": 107.41}, "sites": [["K", "4g", 0, 0.1687, 0], ["Pt", "2c", 0, 0, 0.5], ["Rh", "4h", 0, 0.3336, 0.5], ["O", "4i", 0.2745, 0, 0.3337], ["O", "8j", 0.2223, 0.1655, 0.6658]], "relaxed_in": "r²SCAN", "starting_structure": "a calculated one from the Alexandria database"}, "values": {"sites": {"K": {"Vzz_1e21_V_per_m2": -3.98, "asymmetry": 0.08, "Vzz_axis": "at 42° to its shortest bond (to O)", "isotope": "39K", "quadrupole_coupling_size_MHz": 5.8, "highest_NQR_line_MHz": 2.9}, "Pt": {"Vzz_1e21_V_per_m2": null}, "Rh": {"Vzz_1e21_V_per_m2": -1.69, "asymmetry": 0.04}, "O1": {"Vzz_1e21_V_per_m2": -6.35, "asymmetry": 0.93, "isotope": "17O", "quadrupole_coupling_size_MHz": 3.93, "highest_NQR_line_MHz": 1.05}, "O2": {"Vzz_1e21_V_per_m2": -6.35, "asymmetry": 0.85, "isotope": "17O", "quadrupole_coupling_size_MHz": 3.93, "highest_NQR_line_MHz": 1.07}}}, "ground_state": {"method": "r²SCAN", "program": "dft", "energy_above_hull_meV_per_atom": 0, "magnetic_order": "none"}, "notes_on_the_results": {"notes": ["In 10²¹ V/m², Vzz comes out as +3.27 (asymmetry 0.13) at Pt. That isn't given as a value, since it's what is left of large parts that cancel, on which our codes have disagreed.", "Where the asymmetry is near 1, Vzz's sign and axis say little."]}, "run_times": {"this_property": ["r²SCAN single point with electric field gradients (11 atoms, 240 k-points): 19 s on 4 vCPUs (Intel Xeon)."]}}